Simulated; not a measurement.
{"series": "The ions of W(O)Hₙ, in the gas", "what_changes": "the number of H ligands, n", "about": "These values are gathered from the members' own records, and the series may have further members that aren't given here. A pair of members is compared in the methods that have both. The methods disagree on it if two put it in opposite orders, each by more than any stated margin, and it's otherwise too close to tell if one is within that margin. Signs are counted likewise. A percentage is null where the mean size is within the margin. Agreement between methods doesn't show that they're right.", "quantities": [{"quantity": "the vertical ionisation energy, in eV", "methods_and_checks": ["Single points in PySCF, in a triple-zeta basis with diffuse functions (quadruple zeta for CCSD(T)), on ωB97X-D3(BJ) structures, with a shared spin–orbit shift and, unless the value is vertical, zero-point energy. A member may never have been made. The check that follows covers only the members that are marked as within it. On 24 measured vertical ionisation energies of transition metals' compounds (d⁰ and d¹⁰ halides and oxides, metallocenes and two carbonyls), ωB97M-V is off by a mean of 0.22 eV (2.3%), which passes the limit of 5% that was set beforehand, as do its trends."], "members": [{"member": "WO", "note": "The methods disagree on the spin of WO: the singlet is lower in r²SCAN-D4, by up to 0.03 eV. The relaxed WO is taken as the triplet in every method.", "ωB97M-V": 8.09, "PBE0-D3(BJ)": 7.76, "r²SCAN-D4": 7.59, "B2GP-PLYP-D3(BJ)": 7.89, "CCSD(T)": 7.95}, {"member": "W(O)H", "ωB97M-V": 8.39, "PBE0-D3(BJ)": 8.43, "r²SCAN-D4": 8.42, "B2GP-PLYP-D3(BJ)": 8.23, "CCSD(T)": 8.24}, {"member": "W(O)H2", "ωB97M-V": 9.56, "PBE0-D3(BJ)": 9.6, "r²SCAN-D4": 9.55, "B2GP-PLYP-D3(BJ)": 9.43, "CCSD(T)": 9.48}], "agreement": {"margin": 0.05, "all methods": {"on_each_member's_sign": {"agree": 3, "disagree": 0}, "on_each_pair's_order": {"agree": 3, "disagree": 0}}, "PBE0-D3(BJ) against ωB97M-V": {"on_each_member's_sign": {"agree": 3, "disagree": 0}, "on_each_pair's_order": {"agree": 3, "disagree": 0}, "mean_difference": -0.0833, "mean_absolute_difference_as_percent_of_the_mean_size": 1.6, "mean_absolute_difference_in_changes_between_members_as_percent_of_their_mean_size": 25.2}, "r²SCAN-D4 against ωB97M-V": {"on_each_member's_sign": {"agree": 3, "disagree": 0}, "on_each_pair's_order": {"agree": 3, "disagree": 0}, "mean_difference": -0.16, "mean_absolute_difference_as_percent_of_the_mean_size": 2.1, "mean_absolute_difference_in_changes_between_members_as_percent_of_their_mean_size": 36.1}, "B2GP-PLYP-D3(BJ) against ωB97M-V": {"on_each_member's_sign": {"agree": 3, "disagree": 0}, "on_each_pair's_order": {"agree": 3, "disagree": 0}, "mean_difference": -0.163, "mean_absolute_difference_as_percent_of_the_mean_size": 1.9, "mean_absolute_difference_in_changes_between_members_as_percent_of_their_mean_size": 4.8}, "CCSD(T) against ωB97M-V": {"on_each_member's_sign": {"agree": 3, "disagree": 0}, "on_each_pair's_order": {"agree": 3, "disagree": 0}, "mean_difference": -0.123, "mean_absolute_difference_as_percent_of_the_mean_size": 1.4, "mean_absolute_difference_in_changes_between_members_as_percent_of_their_mean_size": 4.8}}}, {"quantity": "the adiabatic ionisation energy, in eV", "methods_and_checks": ["Single points in PySCF, in a triple-zeta basis with diffuse functions (quadruple zeta for CCSD(T)), on ωB97X-D3(BJ) structures, with a shared spin–orbit shift and, unless the value is vertical, zero-point energy. A member may never have been made. Each ion has the lowest form that any start reached. Other isomers weren't searched for, and may lie lower. The check that follows covers only the members that are marked as within it. On 23 measured adiabatic ionisation energies of transition metals' compounds (small oxides, carbonyls, Cp compounds and three monofluorides), ωB97M-V is off by a mean of 0.22 eV (2.9%), which passes the limit of 5% that was set beforehand, as do its trends."], "members": [{"member": "WO", "note": "The methods disagree on the spin of WO: the singlet is lower in r²SCAN-D4, by up to 0.03 eV. The relaxed WO is taken as the triplet in every method.", "ωB97M-V": 8.07, "PBE0-D3(BJ)": 7.74, "r²SCAN-D4": 7.58, "B2GP-PLYP-D3(BJ)": 7.88, "CCSD(T)": 7.96}, {"member": "W(O)H", "ωB97M-V": 7.93, "PBE0-D3(BJ)": 7.93, "r²SCAN-D4": 7.93, "B2GP-PLYP-D3(BJ)": 7.75, "CCSD(T)": 7.81}, {"member": "W(O)H2", "ωB97M-V": 8.44, "PBE0-D3(BJ)": 8.4, "r²SCAN-D4": 8.34, "B2GP-PLYP-D3(BJ)": 8.23, "CCSD(T)": 8.3}], "agreement": {"margin": 0.05, "all methods": {"on_each_member's_sign": {"agree": 3, "disagree": 0}, "on_each_pair's_order": {"agree": 2, "disagree": 1}}, "PBE0-D3(BJ) against ωB97M-V": {"on_each_member's_sign": {"agree": 3, "disagree": 0}, "on_each_pair's_order": {"agree": 2, "disagree": 1}, "mean_difference": -0.123, "mean_absolute_difference_as_percent_of_the_mean_size": 1.5, "mean_absolute_difference_in_changes_between_members_as_percent_of_their_mean_size": 64.7}, "r²SCAN-D4 against ωB97M-V": {"on_each_member's_sign": {"agree": 3, "disagree": 0}, "on_each_pair's_order": {"agree": 2, "disagree": 1}, "mean_difference": -0.197, "mean_absolute_difference_as_percent_of_the_mean_size": 2.4, "mean_absolute_difference_in_changes_between_members_as_percent_of_their_mean_size": 96.1}, "B2GP-PLYP-D3(BJ) against ωB97M-V": {"on_each_member's_sign": {"agree": 3, "disagree": 0}, "on_each_pair's_order": {"agree": 3, "disagree": 0}, "mean_difference": -0.193, "mean_absolute_difference_as_percent_of_the_mean_size": 2.4, "mean_absolute_difference_in_changes_between_members_as_percent_of_their_mean_size": 5.9}, "CCSD(T) against ωB97M-V": {"on_each_member's_sign": {"agree": 3, "disagree": 0}, "on_each_pair's_order": {"agree": 3, "disagree": 0}, "mean_difference": -0.123, "mean_absolute_difference_as_percent_of_the_mean_size": 1.5, "mean_absolute_difference_in_changes_between_members_as_percent_of_their_mean_size": 5.9}}}, {"quantity": "the adiabatic electron affinity, in eV", "methods_and_checks": ["Single points in PySCF, in a triple-zeta basis with diffuse functions (quadruple zeta for CCSD(T)), on ωB97X-D3(BJ) structures, with a shared spin–orbit shift and, unless the value is vertical, zero-point energy. A member may never have been made. Each ion has the lowest form that any start reached. Other isomers weren't searched for, and may lie lower. The check that follows covers only the members that are marked as within it. On 36 measured adiabatic electron affinities of transition metals' compounds (mostly oxides and carbonyls, with only two halides), ωB97M-V is off by a mean of 0.20 eV (9.8%), which passes the limit of 12% that was set beforehand, as do its trends."], "members": [{"member": "WO", "note": "It's within the check. The methods disagree on the spin of WO: the singlet is lower in r²SCAN-D4, by up to 0.03 eV. The relaxed WO is taken as the triplet in every method. The spin–orbit shift, which is only rough for a transition metal's ions, is 0.10 eV for this value.", "ωB97M-V": 0.99, "PBE0-D3(BJ)": 1.05, "r²SCAN-D4": 1.16, "B2GP-PLYP-D3(BJ)": 0.84, "CCSD(T)": 0.93}, {"member": "W(O)H", "note": "In the reference determinant of B2GP-PLYP-D3(BJ), W(O)H⁻ is a mixture of spins (⟨S²⟩ is 2.16, against 2.00 for a pure triplet), which makes B2GP-PLYP-D3(BJ) less sure.", "ωB97M-V": 1.48, "PBE0-D3(BJ)": 1.3, "r²SCAN-D4": 1.27, "B2GP-PLYP-D3(BJ)": 1.38, "CCSD(T)": 1.52}, {"member": "W(O)H2", "note": "The quartet of W(O)H2⁻ lies too close to its doublet to be sure of its spin.", "ωB97M-V": 1.32, "PBE0-D3(BJ)": 1.21, "r²SCAN-D4": 1.27, "B2GP-PLYP-D3(BJ)": 1.29, "CCSD(T)": 1.39}], "agreement": {"margin": 0.05, "all methods": {"on_each_member's_sign": {"agree": 3, "disagree": 0}, "on_each_pair's_order": {"agree": 2, "disagree": 0, "too_close_to_tell": 1}}, "PBE0-D3(BJ) against ωB97M-V": {"on_each_member's_sign": {"agree": 3, "disagree": 0}, "on_each_pair's_order": {"agree": 3, "disagree": 0}, "mean_difference": -0.0767, "mean_absolute_difference_as_percent_of_the_mean_size": 9.2, "mean_absolute_difference_in_changes_between_members_as_percent_of_their_mean_size": 49.0}, "r²SCAN-D4 against ωB97M-V": {"on_each_member's_sign": {"agree": 3, "disagree": 0}, "on_each_pair's_order": {"agree": 2, "disagree": 0, "too_close_to_tell": 1}, "mean_difference": -0.03, "mean_absolute_difference_as_percent_of_the_mean_size": 11.3, "mean_absolute_difference_in_changes_between_members_as_percent_of_their_mean_size": 77.6}, "B2GP-PLYP-D3(BJ) against ωB97M-V": {"on_each_member's_sign": {"agree": 3, "disagree": 0}, "on_each_pair's_order": {"agree": 3, "disagree": 0}, "mean_difference": -0.0933, "mean_absolute_difference_as_percent_of_the_mean_size": 7.4, "mean_absolute_difference_in_changes_between_members_as_percent_of_their_mean_size": 24.5}, "CCSD(T) against ωB97M-V": {"on_each_member's_sign": {"agree": 3, "disagree": 0}, "on_each_pair's_order": {"agree": 3, "disagree": 0}, "mean_difference": 0.0167, "mean_absolute_difference_as_percent_of_the_mean_size": 4.5, "mean_absolute_difference_in_changes_between_members_as_percent_of_their_mean_size": 26.5}}}, {"quantity": "the peak of the total cross section for ionisation by electrons, in Å²", "methods_and_checks": ["The binary-encounter-Bethe (BEB) model, on PySCF's Hartree–Fock orbitals with its threshold moved to DFT's ionisation energy, or on G₀W₀'s levels from ωB97X-D3(BJ). Both have core potentials beyond Ne. On 1 measured peak cross section of a transition metal's compound, BEB on Hartree–Fock's levels is off by 0.30 Å² (2.0%), but that is too few to judge."], "members": [{"member": "WO", "note": "The methods disagree on the spin of WO: the singlet is lower in r²SCAN-D4, by up to 0.03 eV. The relaxed WO is taken as the triplet in every method.", "BEB on Hartree–Fock's levels": 6.37, "BEB on G₀W₀'s levels": 7.66}, {"member": "W(O)H", "BEB on Hartree–Fock's levels": 6.67, "BEB on G₀W₀'s levels": 7.75}, {"member": "W(O)H2", "BEB on Hartree–Fock's levels": 6.83, "BEB on G₀W₀'s levels": 7.75}], "agreement": {"BEB on G₀W₀'s levels against BEB on Hartree–Fock's levels": {"on_each_member's_sign": {"agree": 3, "disagree": 0}, "on_each_pair's_order": {"agree": 2, "disagree": 0, "too_close_to_tell": 1}, "mean_difference": 1.1, "mean_absolute_difference_as_percent_of_the_mean_size": 16.6, "mean_absolute_difference_in_changes_between_members_as_percent_of_their_mean_size": 80.4}}}, {"quantity": "the mean static electronic polarisability, in Å³", "methods_and_checks": ["ωB97M-V without its VV10 term, in PySCF, with all electrons in x2c-TZVPPall and diffuse functions. The polarisability is the electronic part alone, from the dipole in small static fields. The check that follows covers only the members that are marked as within it. On 16 measured polarisabilities (of hydrides, halides, three metallocenes and OsO4), ωB97M-V is off by a mean of 0.31 Å³ (3.6%), which passes the limit of 6% that was set beforehand, as do its trends."], "members": [{"member": "WO", "note": "The methods disagree on the spin of WO: the singlet is lower in r²SCAN-D4, by up to 0.03 eV. The relaxed WO is taken as the triplet in every method.", "ωB97M-V": 9.79}, {"member": "W(O)H", "ωB97M-V": 7.73}, {"member": "W(O)H2", "ωB97M-V": 7.11}]}]}